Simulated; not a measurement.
{"formula": "LaSbTe", "space_group": "P4/nmm", "property": "Seebeck coefficient against doping and temperature", "of": {"carriers": "holes"}, "method": {"name": "Boltzmann equation at a constant relaxation time, on r²SCAN's bands with spin–orbit coupling and without rVV10", "program": "The DFT code and BoltzTraP2 26.3.1", "known_error": "In our tests on six undoped semimetals at 300 K, it had the wrong sign in four, and missed the measured coefficients by 9 to 177 μV/K. In later tests with the DFT code on ScAs and WSi₂, whose bands overlap by over 1 eV, it had the right signs, and missed their small coefficients by up to 7 μV/K. Our only test on a doped crystal whose bands overlap by over 0.1 eV in r²SCAN was Cu₃SbSe₄, which is really a semiconductor, and there it missed measured coefficients by up to 340 μV/K."}, "notes": ["BoltzTraP2 interpolated the bands from 642 k-points that symmetry leaves distinct, and misses further points near the edges by about 14 meV.", "Each mass is that of one parabolic band with as many holes and the same conductivity or Seebeck coefficient. Those are of the holes alone, and count the undoped crystal's own among them.", "The values without an axis are for grains of all orientations side by side.", "While one sign of carrier conducts, the coefficient depends on how the relaxation time changes with energy, and not on its length. The second set of values has scattering in proportion to the density of states, which in doped crystals missed measurements by more, nearly always falling short, and sometimes had the wrong sign. Among undoped semimetals it had the measured sign in CoSi, NbP, NbAs, TaAs and ScAs, but on r²SCAN's bands not in Fe₂VAl.", "Doping only moves the Fermi level in the static crystal's bands, which is crude at 10²¹ per cm³. Phonon drag and polarons are left out, and whether the crystal can be so doped or so heated isn't calculated."], "caution": "Some of these results are doubtful; see the notes after them.", "structure": {"origin_choice": 2, "cell": {"a": 4.397, "c": 9.637}, "sites": [["La", "2c", 0.25, 0.25, 0.2773], ["Sb", "2a", 0.75, 0.25, 0], ["Te", "2c", 0.25, 0.25, 0.6274]], "relaxed_in": "r²SCAN+rVV10", "starting_structure": "a calculated one from the Materials Project"}, "values": {"seebeck_coefficient_microvolt_per_K": null}, "ground_state": {"method": "r²SCAN+rVV10", "program": "dft", "energy_above_hull_meV_per_atom": 0, "magnetic_order": "none"}, "notes_on_the_results": {"notes": ["The interpolation misses further points near the edges by about 14 meV, which is more than our check allows. So the figures are only a guide, and aren't counted as this crystal's values.", "The undoped crystal's own electrons and holes change the coefficient by 10 μV/K or more up to 10²¹ per cm³ at 300 K, up to 10²¹ at 600 K and up to 10²¹ at 900 K, and the second set's often at heavier doping and lower temperature too. Those values, of which some even have their sign reversed, hang on the overlap, and on giving electrons and holes the same relaxation time. r²SCAN can close a real gap.", "The bands have an overlap of 0.33 eV, against an overlap of 0.41 eV without spin–orbit coupling. A narrow gap or an overlap can change much with the method, and these results with it. r²SCAN puts empty f bands too low and filled ones too high, so these results would be unreliable if the narrow f bands of La lay near a band edge, which this calculation doesn't tell.", "Within 0.3 eV of their top, the valence bands have maxima at Γ (one valley), at a point near k = (0.2, 0.2, 0.29) (4 valleys, 0.15 eV lower), at a point near k = (0.2, 0.2, 0.08) (4 valleys, 0.16 eV lower), at a point near k = (0.33, 0.1, 0.48) (8 valleys, 0.16 eV lower) and further off at other points. Here k is in the reciprocal axes of the conventional cell. Valleys with a barrier of under 15 meV between them count as one.", "If the real crystal has a gap, even HSE06 may leave it too narrow or closed, since the structure was relaxed without one, which can move the bonds that set it.", "The undoped values hang on the overlap, and the coefficient above all on the assumption that electrons and holes have the same relaxation time.", "The highest power factor is sought among the dopings of 10¹⁷ to 10²¹ per cm³ that give the coefficient the carriers' own sign, and leave the Fermi level within 0.5 eV of the overlap. At 600 and 900 K it is still rising at one of those limits. At 300, 600 and 900 K its coefficient is under 100 μV/K in size, so the carriers' own conduction of heat would leave a poor thermoelectric."]}, "run_times": {"this_property": ["r²SCAN single point, 2 runs (6 atoms): 9 s (64 k-points) and 15 s (486 k-points) on 4 vCPUs (AMD EPYC).", "r²SCAN single point with band energies, 3 runs (6 atoms, 256 k-points): from 16 s (bands at 35 k-points) to 21 s (bands at 126 k-points) on 4 vCPUs (AMD EPYC), summing to 53 s.", "r²SCAN single point with band energies (6 atoms, 256 k-points, bands at 380 k-points): 11 s on 16 vCPUs (AMD EPYC).", "r²SCAN+SOC single point with band energies, 4 runs (6 atoms, 294 k-points): from 11 s (bands at 30 k-points) to 50 s (bands at 269 k-points) on 16 vCPUs (AMD EPYC), summing to 2.1 min.", "BoltzTraP2, band interpolation and Boltzmann transport (6 atoms, 6 bands, 642 irreducible k-points): 17 s on 4 vCPUs (Intel Xeon).", "BoltzTraP2, band interpolation and search for valleys (6 atoms, 6 bands, 642 irreducible k-points): 15 s on 4 vCPUs (Intel Xeon).", "Together these used 44 vCPU-minutes."]}}